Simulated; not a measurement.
{"formula": "Au2Cl3", "space_group": "Fdd2", "property": "effective masses", "method": {"name": "r²SCAN+rVV10 without spin–orbit coupling or phonons, as the bare bands' conductivity masses, averaged over each edge's carriers at 300 K", "program": "The DFT code and BoltzTraP2 26.3.1"}, "notes": ["A carrier's mass is the harmonic mean over directions.", "The distance to the next band is the least at one k-point, among the states within 0.1 eV of the edge.", "The masses are averaged over magnetic domains.", "The moments are held in their order, which a real crystal may have lost at 300 K. Another order, even of nearly the same energy, can halve or double a heavy mass.", "The remaining notes are on the crystal's structure and ground state.", "The ground state's two gaps alone don't show whether spin–orbit coupling has inverted the bands.", "With spin–orbit coupling a gap in r²SCAN+rVV10 is usually too narrow, unless the bands are inverted, so it needn't be nearer the real one than the gap without.", "r²SCAN+rVV10 can choose the wrong magnetic order, or give one to a crystal that really has none."], "caution": "Some of these results are doubtful; see the notes after them.", "structure": {"cell": {"a": 6.336, "b": 11.057, "c": 13.685}, "sites": [["Au", "16b", 0.0713, 0.1883, 0], ["Cl", "8a", 0, 0, 0.6067], ["Cl", "16b", -0.0026, 0.1601, 0.165]], "relaxed_in": "r²SCAN+rVV10", "starting_structure": "a calculated one from the Alexandria database"}, "values": {"electron_mass_mₑ": 5.8, "electron_masses_by_direction_mₑ": {"along a": 4.7, "along b": 5.6, "along c": 8.0}, "electron_density_of_states_mass_mₑ": 5.5, "effective_density_of_conduction_states_at_300_K_per_cm3": 3.2e+20, "distance_to_the_next_conduction_band_of_its_spin_eV": 0.05, "hole_mass_mₑ": 3.7, "hole_masses_by_direction_mₑ": {"along c": 2.5, "along a": 3.2, "along b": 8.7}, "hole_density_of_states_mass_mₑ": 4.3, "effective_density_of_valence_states_at_300_K_per_cm3": 2.2e+20, "distance_to_the_next_valence_band_of_its_spin_eV": 0.04}, "ground_state": {"method": "r²SCAN+rVV10", "program": "dft", "energy_above_hull_meV_per_atom": 85, "magnetic_order": "antiferromagnetic"}, "notes_on_the_results": {"notes": ["Spin–orbit coupling, which is left out, takes much of r²SCAN+rVV10's gap, so the real masses may be far from these, and even several times lighter.", "The gap of these bands, 0.28 eV, is well under HSE06's, 1.06, so their edges may be other states than the real ones, or have other shapes.", "The magnetic cell is twice as large as the crystal's primitive cell. That folds the bands, so the next band can be the same one, brought from another wavevector.", "The remaining notes are on the crystal's structure and ground state.", "The crystal's relaxation moved far from the starting structure.", "In its magnetic order, a distortion strains the crystal by up to 1.0% and shifts atoms by up to 0.05 Å, which is averaged out in the structure that is given.", "In r²SCAN+rVV10, a gap as narrow as this crystal's is often half the real one, or less."], "on_the_method": {"known_error": "We have no test on magnets or on bands as narrow as its electrons' and holes', whose masses depend strongly on the functional, and whose real carriers often hop as small polarons."}}, "run_times": {"this_property": ["r²SCAN+rVV10 single point with band energies, 6 runs (20 atoms, 256 k-points, spin-polarised): from 2.0 min (bands at 2 k-points) to 6.1 min (bands at 320 k-points) on 16 vCPUs (Intel Xeon), summing to 24 min.", "BoltzTraP2, band interpolation and Boltzmann transport (20 atoms, 8 bands, 364 irreducible k-points): 6 s on 4 vCPUs (AMD EPYC).", "Together these used 6.5 vCPU-hours."]}}